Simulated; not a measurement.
{"material": "amorphous Zr₆₄Y₃₆ oxide", "nominal_atomic_percent": {"O": 64.54, "Y": 12.77, "Zr": 22.7}, "how_its_cells_were_made": "The learned potential PET-MAD-S 1.6 cooled 6 melts of about 100 atoms (starting temperature 3800 to 4500 K) at 92 to 290 K/ps, with its pressure corrected to DFT's, to 45% of their starting temperature, and then to 300 K in a few ps. VASP, in r²SCAN+rVV10 without spin, then relaxed each glass's atoms and volume at 0 K. Springs kept the hot anions from pairing. So fast a quench leaves more disorder than a real glass has, and the composition may really crystallise or unmix.", "cell": "Number 2 of 6. One cell's values scatter about the glass's.", "atoms_in_the_cell": {"O": 62, "Y": 12, "Zr": 22}, "structure": {"method": "A learned potential's quench, last relaxed in r²SCAN+rVV10 by our DFT code.", "cubic_cell_side_angstrom": 10.578, "positions_angstrom": {"O": [[5.89, 5.78, 10.57], [4.01, 1.91, 1.39], [5.82, 6.21, 7.43], [6.75, 2.88, 5.85], [8.92, 6.38, 3.13], [7.04, 4.12, 8.72], [1.08, 1.57, 6.09], [9.4, 3.12, 6.95], [0.92, 9.71, 8.09], [10.4, 8.8, 2.68], [0.65, 4.53, 5.23], [9.58, 9.91, 6.06], [0.92, 6.09, 1.51], [9.68, 3.66, 3.2], [6.55, 8.22, 9.22], [10.3, 4.11, 9.42], [6.14, 10.26, 7.54], [8.22, 9.79, 0.94], [5.72, 0.53, 4.02], [3.61, 6.69, 1.96], [9.02, 6.74, 8.4], [4.52, 3.85, 7.12], [3.29, 6.15, 6.18], [2.05, 9.71, 5.32], [7.17, 3.51, 3.37], [3.23, 1.87, 3.78], [2.97, 1.71, 8.42], [1.69, 6.79, 4.09], [0.48, 8.4, 10.56], [10.37, 1.28, 2.12], [8.93, 1.36, 4.83], [0.02, 1.63, 8.85], [6.68, 1.46, 1.91], [8.54, 1.48, 10.46], [4.97, 4.25, 1.87], [4.03, 7.35, 8.73], [2.33, 6.16, 9.96], [2.08, 4.02, 2.9], [8.99, 9.74, 8.83], [7.81, 9.11, 3.75], [1.75, 1.0, 0.17], [5.73, 1.48, 9.53], [7.91, 1.34, 7.91], [3.07, 8.97, 0.27], [1.94, 4.39, 7.67], [4.46, 9.06, 2.86], [6.15, 6.31, 4.33], [3.71, 4.03, 9.86], [4.66, 8.77, 5.53], [8.57, 6.52, 0.38], [3.61, 9.65, 8.27], [2.04, 10.45, 2.8], [0.95, 7.14, 7.91], [10.01, 7.27, 5.71], [6.69, 7.77, 1.88], [3.95, 1.07, 6.03], [1.54, 3.48, 0.6], [4.54, 4.06, 4.51], [5.64, 9.93, 0.41], [7.91, 3.83, 0.71], [8.0, 5.24, 5.71], [7.48, 8.28, 6.45]], "Y": [[5.51, 1.89, 7.41], [0.0, 6.15, 9.98], [5.73, 3.4, 10.55], [10.33, 0.05, 10.53], [4.08, 7.04, 4.17], [1.8, 8.22, 1.94], [7.33, 10.37, 5.54], [2.72, 3.25, 5.57], [0.11, 10.42, 4.06], [4.98, 7.79, 0.42], [3.83, 0.48, 10.25], [7.0, 5.47, 2.08]], "Zr": [[3.65, 5.37, 8.25], [8.5, 2.36, 1.93], [5.33, 8.39, 7.4], [8.7, 3.01, 9.05], [7.21, 6.25, 9.07], [3.66, 10.4, 4.23], [8.08, 7.12, 4.91], [8.68, 3.4, 5.07], [9.86, 1.14, 7.03], [5.18, 2.6, 3.13], [2.4, 0.21, 7.05], [7.19, 10.44, 9.51], [0.43, 5.19, 3.22], [8.8, 8.03, 1.71], [2.19, 8.31, 9.16], [1.56, 2.97, 9.24], [1.24, 6.23, 6.06], [9.78, 8.4, 7.5], [2.93, 4.96, 1.09], [1.94, 1.91, 2.02], [5.94, 4.76, 5.84], [6.38, 9.92, 2.35]]}}, "density": {"method": "The volume that VASP's r²SCAN+rVV10 gave after the learned potential's quench.", "known_error": "It was 4% from the measured density (root mean square) in 45 oxide glasses and dense films.", "g_per_cm3": 5.7}, "thermal_conductivity": {"method": "Calculated by the harmonic theory of Allen and Feldman, in r²SCAN+rVV10 without spin, by our plane-wave PAW DFT code. That relaxed the cell's atoms again at its volume, to 0.003 eV/Å, and found its force constants by perturbation theory, at 500 eV and Γ. They were interpolated to 4×4×4 wavevectors, with the long-ranged forces of the Born charges. A mode's diffusivity sums its couplings to the others by the heat flux, and we gave that sum's delta function a Gaussian's standard deviation of 1.1 meV, which is four spacings of the lower half of the modes. The modes have Bose–Einstein statistics, and the structure is frozen at every temperature. Anharmonicity, the long free paths of sound waves, any electrons' heat and a film's interfaces are left out.", "known_error": "It usually reads low, and it failed its check on films. For about 55 bulk oxide glasses at room temperature, it gave a median 0.8 of the measured value, and 0.65 to 1.1 for eight in ten. About a quarter of those were measured as diffusivities, which we multiplied by our own heat capacities. For 19 oxide and nitride films the median was 0.8 too, but that range was 0.5 to 1.6, and it predicted the changes between one laboratory's films no better than assuming none. In–Zn and In–Ga–Zn oxides read 0.45 to 0.75, and no oxide of Hf or Zr could be checked. Other temperatures are nearly unchecked, and the cold values can be much lower still, as Si₃N₄'s was at 100 K.", "cautions": ["Some of these results are doubtful; see the notes after them."], "at_300_k_w_per_m_k": 1.07, "along_x_y_and_z_at_300_k_w_per_m_k": [1.07, 1.08, 1.05], "by_temperature_w_per_m_k": {"100 K": 0.511, "150 K": 0.732, "200 K": 0.887, "250 K": 0.993, "300 K": 1.07, "400 K": 1.15, "500 K": 1.2, "600 K": 1.23}, "notes_on_the_results": {"cautions": ["In this cell, the Bragg reflections are near or over our limit for a glass, so there may be some crystalline order."]}}, "dielectric_response": {"method": "Perturbation theory in r²SCAN+rVV10 by our DFT code, on a shifted 2×2×2 mesh, with the ions' part from the harmonic modes at Γ. One soft mode can dominate that part in a cell.", "known_error": "These weren't themselves checked against measurements. In 356 oxide cells both constants were a median 2% above those of a method in VASP, whose static constant erred by about 25% against measured oxides. That one was 1.6 to 1.8 times too high for five of nine films with much La or Zr, and only 0.4 to 0.6 of the four highest measured constants, those of Nb₂O₅, SrTa₂O₆, LaLuO₃ and a bismuth borate.", "electronic_dielectric_constant": 4.65, "static_dielectric_constant": 27.8, "mean_born_charges_e": {"O": -2.57, "Y": 3.94, "Zr": 5.08}}, "notes_on_the_results": {"remarks": ["4 of the 6 melts showed Bragg peaks at first, and ended amorphous only when cooled again, faster."]}, "run_times": ["r²SCAN+rVV10 relaxation, perturbation theory with a field and Allen–Feldman sums in our DFT code (96 atoms): 545 s on 16 vCPUs (AMD EPYC)."]}